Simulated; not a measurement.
{"formula": "CsKPaCl6", "space_group": "P-31c", "property": "orbital make-up of the electronic states", "method": {"name": "r²SCAN+rVV10, with Löwdin's projections of the states", "program": "our DFT code", "known_error": "In our tests on 61 crystals, our DFT code and VASP agreed within 0.05 eV on a centre and 1 point on a share nine times in ten, but another choice of orbitals often changes a share by 10 to 60% of itself, and typically moves a centre by 0.1 eV, or by 0.3 for an early metal's d and 0.7 for a metal's p."}, "notes": ["Our DFT code projects the states on free atoms' orbitals, made orthogonal by Löwdin's method, and our own script averages over energy, so counts and shares are approximate.", "A shell's centre is the mean energy of the middle 80% of its filled states, over all its element's atoms, and its marks are the means around their 10% and 90% points. Its count includes its share of the bonds, so a formally empty shell has one too.", "Energies are from the valence-band top, and states are counted down to −12 eV, or −17 for Cs 5p, K 3p, Pa 6d and Cl 3p. A shell may have gaps between its marks, so its centre is a mean and needn't be a level. Weight in a distant band can pull a mark far out, and the centre too.", "In reality the 5f states of Pa are much changed by spin–orbit coupling and by correlation, which are left out, so their figures are only a rough guide.", "The shares of the highest filled and the lowest empty state are means over any states that are degenerate with them. Those within 0.3 eV can differ, since a flatter band nearby can outweigh that state.", "The rest of the states lies in shells that aren't named, such as most elements' outer s, or in no orbital, as between the atoms. Most metals' empty p shells aren't projected on, so their neighbours' counts and shares take in part of that weight.", "The empty d shell of Cs isn't projected on, so the other atoms' shares take in part of that weight.", "The d shell of Pa is wide enough to take in part of the neighbours' states, so its weight in the filled states can be too high.", "These states are calculated without spin–orbit coupling, which would split Cs 5p.", "The remaining notes are on the crystal's structure and ground state.", "Few compounds of Pa have been made, so a missing competing phase is likelier than usual.", "A partly filled 5f shell has several states in r²SCAN, and a calculation can end in one that is up to 0.1 eV per atom above the lowest, with another gap and another ranking of the magnetic orders.", "r²SCAN puts the filled 5f levels of protactinium too high and the empty ones too low, so the real gap may be much wider than r²SCAN's, as it was by 1.5 to 2 eV in our tests of three dioxides.", "With spin–orbit coupling a gap in r²SCAN+rVV10 is usually too narrow, so it needn't be nearer the real one than the gap without.", "r²SCAN+rVV10 can choose the wrong magnetic order, or give one to a crystal that really has none."], "caution": "The crystal's structure or ground state is in some doubt; see the notes after the results.", "structure": {"cell": {"a": 8.189, "c": 10.741}, "sites": [["Cs", "2c", "1/3", "2/3", 0.25], ["K", "2b", 0, 0, 0], ["Pa", "2d", "2/3", "1/3", 0.25], ["Cl", "12i", 0.0765, 0.3901, 0.6107]], "relaxed_in": "r²SCAN+rVV10", "starting_structure": "a calculated one from the Alexandria database"}, "values": {"filled_shells": {"Cs 5p": {"electrons_per_atom": 6.0, "centre_eV": -8.79, "lower_mark_eV": -8.8, "upper_mark_eV": -8.7}, "K 3p": {"electrons_per_atom": 6.0, "centre_eV": -14.35, "lower_mark_eV": -14.5, "upper_mark_eV": -14.3}, "Pa 6d": {"electrons_per_atom": 2.2, "centre_eV": null, "lower_mark_eV": null, "upper_mark_eV": -4.2}, "Pa 5f": {"electrons_per_atom": 1.8, "centre_eV": -1.62, "lower_mark_eV": -4.1, "upper_mark_eV": 0.0}, "Cl 3p": {"electrons_per_atom": 5.4, "centre_eV": -4.03, "lower_mark_eV": -5.1, "upper_mark_eV": -3.2}}, "shares_within_0.3_eV_of_the_valence_band_top_percent": {"Pa 5f": 100}, "shares_within_0.3_eV_of_the_conduction_band_bottom_percent": {"Pa 5f": 86, "Cl 3p": 10, "the rest": 4}, "shares_of_the_highest_filled_state_percent": {"Pa 5f": 100}, "shares_of_the_lowest_empty_state_percent": {"Pa 5f": 86, "Cl 3p": 9, "the rest": 5}, "other_spins_edge_below_the_valence_band_top_eV": 3.0, "other_spins_edge_above_the_conduction_band_bottom_eV": 0.37, "top_and_bottom_have_opposite_spins": false}, "ground_state": {"method": "r²SCAN+rVV10", "program": "our DFT code", "energy_above_hull_meV_per_atom": 53, "magnetic_order": "ferromagnetic", "kind_of_order_is_decided_in_this_method": false}, "notes_on_the_results": {"notes": ["Part of Pa 6d lies far down, among the s bands, which pull its lower mark down to −16.4 eV, and can pull its centre too, which comes out at −6.93 eV, so neither is given as a value.", "The highest energy at which Cs 5p holds most of the states is −8.71 eV, and the next band begins 3.35 eV above that. The highest energy at which K 3p holds most of the states is −14.26 eV, and the next band begins 5.40 eV above that.", "The remaining notes are on the crystal's structure and ground state.", "The ground state's moments on protactinium are the spins alone, without the orbital moments that spin–orbit coupling brings. The real moments on protactinium, and their order, may be quite different, or they may vanish.", "The magnetic order is undecided, since the lowest states are too close to rank with confidence. The spins lie 7.2 Å or more apart and hardly couple, so they would be paramagnetic at all but the lowest temperatures."]}, "run_times": {"this_property": ["Our DFT code, r²SCAN+rVV10 single point with density of states (18 atoms, 48 k-points, 384-point k-mesh for the density of states, spin-polarised): 2.1 min on 16 vCPUs (Intel Xeon)."]}}